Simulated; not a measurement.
{"case": "B in place of Si at the interface of SiO₂ on 4H-SiC(0001)", "method": "The results below are calculated by density functional theory, and not measured. Each follows the name of its functional. The learned potential PET-MAD relaxed 132 starting structures. From its lowest, undistorted sites and displacements of the best, r²SCAN in our DFT code (PAW, 500 eV, Gaussian smearing of 0.1 eV) relaxed 32 to 0.02 eV/Å on a shifted 3×3 k-mesh, and gave the listed sites' values on 6×6. The slab has a dipole correction. Its two ends are held, at the distance that PET-MAD's relaxation or else the clean cell gave, unless r²SCAN's stress across it was over 0.3 GPa and so reset that. HSE06, also in our DFT code, ran on the whole cell at r²SCAN's structures. Its value is its difference from r²SCAN on 3×3, added to r²SCAN's. Taking that on 2×2 instead moves the energies and shifts that are given by up to 0.04 eV. A site has spin only where a moment is given, but HSE06 also allows it on the others that have no wide gap. Nothing has spin–orbit coupling.", "check_against_measurements": "This method failed its check against measurements: at Si/SiO₂, r²SCAN missed six segregation energies from silicon's interior by 0.46 eV (root mean square), binding all five donors and acceptors 0.4 to 0.5 eV too weakly, and HSE06 did no better. Four energies that involve the oxide's interior put the dopant 2.5 to 4.6 eV too high there, and five potential steps missed measured changes in the band offset, mostly at unknown densities of dopant, by 1.06 eV, against 0.64 eV for guessing no change. No measurement tested the offsets themselves, which site is lowest, or any interface but SiO₂ on Si and on SiC.", "numerical_checks": "In 13 cases at insulators, r²SCAN single points in VASP came within 0.06 eV of our DFT code's for one segregation energy each and any shift, and a finer k-mesh moved those by up to 0.03 eV. A longer search found one lower site for that energy, of N by 0.18 eV, and a form of Se in Si that only a dense sheet can take.", "limits": "This is one ordered interface at 0 K, with one dopant atom in each cell. It has no steps, dislocations, vacancies, clusters or second phases, which can dominate a real sample, and nothing tests whether so much of the dopant would dissolve.", "interface": "Calculated figures here are r²SCAN's, unless another method is named. The slab has 24 Å of 4H-SiC(0001), at r²SCAN's lattice constant (a = 3.077 Å), under 14 Å of SiO₂. This is its Si face, with no excess carbon. Its top bilayer is turned against the next, so the outer C plane is on a hexagonal site. The oxide strains that face, and stretches some Si–C bonds to 1.95 Å, against 1.89 in the crystal. The crystal is polar, and the clean slab has no carriers to screen that, so an electron's energy in it rises by 0.20 eV/nm towards the oxide. A dopant's carriers can screen this field, which then adds to its shift. The oxide is one small network of SiO₄ tetrahedra, of about 2.3 g/cm³ on average, which stands in for the glass but repeats with the cell. The middle of its widest cage is about 3.1 Å from the nearest atom. No bond dangles, and hydrogen closes both outer faces. The cell has seven Si atoms that bond both to O and to the semiconductor, with which they are counted. They lie in one plane, and each has one O neighbour. It is from 192 networks that were annealed by switching bonds under a model of springs. Of the denser ones, the learned potential PET-MAD picked and annealed four of low energy, and r²SCAN's energies chose among those. A real interface has many local structures, and this is only one. It was relaxed in r²SCAN with its top free, and its outer atoms at both ends are held from then on. Two dozen coolings of 3 ps with PET-MAD, which began at 700 to 1900 K, reached no lower structure (by more than 0.015 eV, once r²SCAN had relaxed the nearest).", "definitions": "The segregation energy is that of the cell with B on the lowest site found at the interface, less that with it on the lowest found in one side's interior, both in place of Si. It is negative where the dopant prefers the interface, which reaches from about 3.6 Å under the boundary to 3.6 Å over it. The boundary is the height at which 4H-SiC, below, meets SiO₂. The energies in sites count from that lowest site at the interface. Every cell is neutral and has one dopant, so in an interior too the dopants form a sheet. Its carriers can pass to the other side, 1 to 2 nm away, so that reference isn't a bulk crystal's at a set Fermi level. The shift, or potential step, is the rise that the dopant gives to the bands of SiO₂ against those of 4H-SiC, from the electrostatic potential at each side's deep atoms. It wasn't tried in place of C or O or as an interstitial, where it may lie lower.", "warnings": ["There is no value at a lower density, so how far the results are from a lone dopant's is untested."], "dopant_density_in_1e14_per_cm2": 1.74, "segregation_energy_eV": {"from the interior of 4H-SiC": {"r2SCAN": -0.24, "HSE06": -0.53}, "from the interior of SiO₂": {"r2SCAN": null, "HSE06": null}}, "potential_step_eV": {"r2SCAN": -0.14, "HSE06": -0.14}, "lowest_site_at_the_interface": {"relaxed_in": "r2SCAN", "place": "the first atomic layer of 4H-SiC", "sort": "in place of Si", "height_over_the_boundary_A": -0.8, "neighbours": "1 O at 1.38 Å and 2 C at 1.61 to 1.65 Å", "replaces_atom": 5, "moved_off_that_site_A": 0.4, "moment_muB": {"r2SCAN": 1.0}}, "partition_energy_eV": {"inside SiO₂ less inside 4H-SiC": {"r2SCAN": null, "HSE06": null}}, "sites": [{"relaxed_in": "r2SCAN", "place": "the interior of 4H-SiC", "sort": "in place of Si", "height_over_the_boundary_A": -13.4, "neighbours": "4 C at 1.75 to 1.78 Å", "replaces_atom": 71, "counts_as_the_interface": false, "energy_eV": {"r2SCAN": 0.24, "HSE06": 0.53}, "raises_the_upper_ends_levels_against_the_lowers_by_eV": {"r2SCAN": -0.28}}, {"relaxed_in": "r2SCAN", "place": "the interior of 4H-SiC", "sort": "in place of Si", "height_over_the_boundary_A": -10.9, "neighbours": "4 C at 1.73 to 1.77 Å", "replaces_atom": 57, "counts_as_the_interface": false, "energy_eV": {"r2SCAN": 0.28}, "raises_the_upper_ends_levels_against_the_lowers_by_eV": {"r2SCAN": -0.24}}, {"relaxed_in": "r2SCAN", "place": "the fifth atomic layer of 4H-SiC", "sort": "in place of Si", "height_over_the_boundary_A": -5.8, "neighbours": "4 C at 1.71 to 1.78 Å", "replaces_atom": 33, "counts_as_the_interface": false, "energy_eV": {"r2SCAN": 0.27}, "raises_the_upper_ends_levels_against_the_lowers_by_eV": {"r2SCAN": -0.13}}, {"relaxed_in": "r2SCAN", "place": "the third atomic layer of 4H-SiC", "sort": "in place of Si", "height_over_the_boundary_A": -3.3, "neighbours": "4 C at 1.68 to 1.78 Å", "replaces_atom": 21, "counts_as_the_interface": true, "energy_eV": {"r2SCAN": 0.16}, "potential_step_eV": {"r2SCAN": -0.04}}, {"relaxed_in": "r2SCAN", "place": "the third atomic layer of 4H-SiC", "sort": "in place of Si", "height_over_the_boundary_A": -3.3, "neighbours": "4 C at 1.70 to 1.80 Å", "replaces_atom": 19, "counts_as_the_interface": true, "energy_eV": {"r2SCAN": 0.2}, "potential_step_eV": {"r2SCAN": -0.04}}, {"relaxed_in": "r2SCAN", "place": "the first atomic layer of 4H-SiC", "sort": "in place of Si", "height_over_the_boundary_A": -0.8, "neighbours": "1 O at 1.38 Å and 2 C at 1.61 to 1.65 Å", "replaces_atom": 5, "moved_off_that_site_A": 0.4, "moment_muB": {"r2SCAN": 1.0}, "counts_as_the_interface": true, "energy_eV": {"r2SCAN": 0.0, "HSE06": 0.0}, "potential_step_eV": {"r2SCAN": -0.14, "HSE06": -0.14}}, {"relaxed_in": "r2SCAN", "place": "the first atomic layer of 4H-SiC", "sort": "in place of Si", "height_over_the_boundary_A": -0.8, "neighbours": "1 O at 1.38 Å and 2 C at 1.61 to 1.67 Å", "replaces_atom": 5, "moved_off_that_site_A": 0.4, "moment_muB": {"r2SCAN": 1.0}, "counts_as_the_interface": true, "energy_eV": {"r2SCAN": 0.14, "HSE06": 0.14}, "potential_step_eV": {"r2SCAN": -0.09, "HSE06": -0.1}}, {"relaxed_in": "r2SCAN", "place": "the interior of SiO₂", "sort": "in place of Si", "height_over_the_boundary_A": 6.8, "neighbours": "4 O at 1.42 to 1.47 Å", "replaces_atom": 156, "moment_muB": {"r2SCAN": 0.8}, "counts_as_the_interface": false, "energy_eV": {"r2SCAN": 1.86}, "raises_the_upper_ends_levels_against_the_lowers_by_eV": {"r2SCAN": 1.04}}, {"relaxed_in": "r2SCAN", "place": "the interior of SiO₂", "sort": "in place of Si", "height_over_the_boundary_A": 6.9, "neighbours": "4 O at 1.43 to 1.49 Å", "replaces_atom": 162, "moment_muB": {"r2SCAN": 0.8}, "counts_as_the_interface": false, "energy_eV": {"r2SCAN": 1.94}, "raises_the_upper_ends_levels_against_the_lowers_by_eV": {"r2SCAN": 0.78}}], "change_in_an_electrons_potential_energy": {"about": "In r²SCAN, with the dopant on that lowest site: the median over the other atoms in slices of 4 Å, against the deep atoms of 4H-SiC.", "height_over_the_boundary_A": [-24, -22, -18, -14, -10, -6, -2, 2, 6, 10, 13], "eV": [0.0, 0.0, 0.0, 0.0, 0.0, 0.0, -0.01, -0.12, -0.14, -0.14, -0.14]}, "why_null": ["For r²SCAN's segregation energy from SiO₂, HSE06's segregation energy from SiO₂, r²SCAN's partition energy and HSE06's partition energy: inside SiO₂ the dopant trades charge with 4H-SiC, so that its energy there is largely that of charging the slab, and depends on its depth."], "structures": {"about": "Cartesian positions in Å, both relaxed in r²SCAN. The doped one has the lowest site at the interface, and began from PET-MAD's relaxed structure. Atoms count from 1.", "cell": [[8.1421, 0.0, 0.0], [-4.0711, 7.0513, 0.0], [0.0, 0.0, 53.0045]], "boundary_z": 31.71, "held_atoms": [127, 128, 129, 130, 131, 132, 133, 134, 135, 136, 137, 138, 139, 140, 141, 142, 143, 144, 145, 146, 147, 152, 155, 157, 167, 168, 169, 184, 185, 192, 200, 204, 209], "clean": ["Si 6.969 1.342 30.853", "Si 3.491 5.376 30.814", "Si 4.032 2.375 30.948", "Si 0.632 6.305 31.010", "Si 1.122 3.301 30.806", "Si 1.724 0.345 30.861", "Si -1.759 4.384 30.957", "C 4.659 4.025 30.287", "C 5.204 0.984 30.384", "C 1.739 4.991 30.256", "C -1.143 6.050 30.363", "C 2.331 2.001 30.229", "C -0.636 3.034 30.238", "C 4.061 7.049 30.206", "Si 4.655 4.021 28.390", "Si 5.217 0.991 28.431", "Si 1.734 5.017 28.373", "Si -1.158 6.041 28.423", "Si 2.328 2.005 28.363", "Si -0.610 3.023 28.366", "Si 4.065 7.046 28.348", "C 6.955 1.336 27.750", "C 3.482 5.356 27.740", "C 4.077 2.340 27.756", "C 0.575 6.373 27.769", "C 1.148 3.343 27.737", "C 1.749 0.322 27.743", "C -1.753 4.376 27.749", "Si 6.964 1.335 25.865", "Si 3.483 5.359 25.859", "Si 4.073 2.342 25.868", "Si 0.574 6.375 25.874", "Si 1.154 3.347 25.859", "Si 1.744 0.324 25.861", "Si -1.752 4.368 25.864", "C 2.317 6.706 25.239", "C 5.812 2.685 25.236", "C 2.902 3.680 25.236", "C 3.487 0.665 25.237", "C -0.006 4.697 25.238", "C 0.572 1.667 25.240", "C -2.916 5.702 25.230", "Si 2.319 6.708 23.346", "Si 5.811 2.682 23.345", "Si 2.903 3.685 23.345", "Si 3.486 0.665 23.345", "Si -0.005 4.697 23.346", "Si 0.575 1.671 23.347", "Si -2.914 5.702 23.342", "C 6.973 1.336 22.711", "C 3.483 5.365 22.710", "C 4.067 2.344 22.709", "C 0.576 6.373 22.709", "C 1.157 3.351 22.713", "C 1.740 0.330 22.710", "C -1.749 4.360 22.709", "Si 6.974 1.337 20.826", "Si 3.484 5.367 20.825", "Si 4.067 2.345 20.825", "Si 0.577 6.374 20.825", "Si 1.158 3.352 20.826", "Si 1.740 0.331 20.825", "Si -1.749 4.360 20.825", "C 4.648 4.024 20.198", "C 5.230 1.002 20.197", "C 1.740 5.031 20.198", "C -1.168 6.039 20.197", "C 2.322 2.009 20.198", "C -0.586 3.016 20.198", "C 4.066 7.046 20.198", "Si 4.649 4.025 18.306", "Si 5.230 1.003 18.306", "Si 1.741 5.032 18.306", "Si -1.167 6.039 18.306", "Si 2.322 2.010 18.306", "Si -0.585 3.017 18.306", "Si 4.067 7.047 18.306", "C 6.975 1.339 17.671", "C 3.486 5.368 17.671", "C 4.067 2.346 17.671", "C 0.578 6.375 17.671", "C 1.159 3.353 17.671", "C 1.741 0.331 17.671", "C -1.748 4.361 17.671", "Si 6.976 1.340 15.786", "Si 3.487 5.369 15.786", "Si 4.068 2.347 15.786", "Si 0.579 6.376 15.786", "Si 1.160 3.354 15.786", "Si 1.742 0.332 15.786", "Si -1.748 4.362 15.786", "C 2.324 6.712 15.158", "C 5.813 2.683 15.159", "C 2.905 3.690 15.159", "C 3.487 0.668 15.159", "C -0.003 4.698 15.158", "C 0.579 1.676 15.158", "C -2.911 5.705 15.159", "Si 2.325 6.714 13.267", "Si 5.814 2.684 13.267", "Si 2.906 3.692 13.267", "Si 3.488 0.670 13.267", "Si -0.002 4.699 13.267", "Si 0.580 1.677 13.267", "Si -2.910 5.706 13.267", "C 6.977 1.341 12.632", "C 3.488 5.370 12.632", "C 4.069 2.348 12.632", "C 0.580 6.378 12.632", "C 1.162 3.356 12.632", "C 1.743 0.334 12.632", "C -1.746 4.363 12.632", "Si 6.978 1.342 10.748", "Si 3.489 5.371 10.748", "Si 4.070 2.349 10.748", "Si 0.581 6.379 10.748", "Si 1.162 3.357 10.748", "Si 1.744 0.335 10.748", "Si -1.746 4.364 10.748", "C 4.652 4.028 10.119", "C 5.233 1.006 10.119", "C 1.744 5.036 10.119", "C -1.164 6.043 10.119", "C 2.326 2.014 10.119", "C -0.582 3.021 10.119", "C 4.070 7.050 10.119", "Si 4.653 4.029 8.230", "Si 5.234 1.007 8.230", "Si 1.745 5.037 8.230", "Si -1.163 6.044 8.230", "Si 2.326 2.015 8.230", "Si -0.582 3.022 8.230", "Si 0.000 0.000 8.230", "C 6.979 1.343 7.600", "C 3.489 5.372 7.600", "C 4.071 2.350 7.600", "C 0.582 6.380 7.600", "C 1.163 3.358 7.600", "C 1.745 0.336 7.600", "C -1.745 4.365 7.600", "H 6.979 1.343 6.500", "H 3.489 5.372 6.500", "H 4.071 2.350 6.500", "H 0.582 6.380 6.500", "H 1.163 3.358 6.500", "H 1.745 0.336 6.500", "H -1.745 4.365 6.500", "Si 2.563 0.728 38.638", "Si -1.927 4.699 34.192", "Si -1.188 3.222 40.634", "Si 5.130 0.750 40.092", "Si 1.075 5.121 44.798", "Si -3.069 6.797 43.094", "Si 3.057 0.269 35.656", "Si 4.075 5.127 45.480", "Si 0.881 3.168 38.466", "Si 5.266 2.321 45.052", "Si 4.109 0.319 43.062", "Si -0.133 2.640 43.527", "Si 6.067 0.109 36.012", "Si -0.469 2.518 35.672", "Si 2.620 5.672 38.613", "Si 2.238 5.508 33.497", "Si -2.927 5.690 40.315", "Si 0.506 1.630 33.084", "Si 3.608 3.040 34.085", "H 4.682 5.982 46.504", "H -0.033 5.369 45.731", "H 5.570 1.345 46.106", "O -1.750 6.455 39.523", "O 4.087 1.193 38.930", "O -1.762 4.517 32.585", "O 0.964 3.048 32.415", "O -1.464 6.823 43.211", "O 4.400 0.659 41.521", "O -0.224 3.769 39.466", "O 3.928 2.509 32.571", "O 2.598 6.550 34.653", "O 0.910 6.026 32.643", "O -2.345 4.309 40.908", "O 1.534 0.516 32.488", "O 0.241 2.743 37.068", "O 2.285 0.479 37.065", "O -1.512 2.813 44.337", "O 4.529 5.576 43.989", "O 0.378 1.120 43.651", "O 2.001 4.269 38.153", "O 3.469 5.469 32.439", "O -3.492 6.573 41.548", "O -0.336 3.011 41.977", "O 0.444 6.744 36.070", "O 4.530 3.593 45.716", "O -1.804 6.224 34.747", "O 2.324 4.043 34.214", "O -0.728 3.915 34.934", "O 4.848 3.941 34.616", "O 3.303 1.703 34.938", "O 1.051 6.228 43.601", "O 7.148 1.357 32.490", "O 2.467 5.239 45.605", "O 0.491 1.647 34.682", "O 6.319 1.827 40.148", "O 2.778 6.615 37.312", "O 4.284 1.660 43.942", "O 1.674 6.361 39.721", "O 1.541 1.866 39.154", "O 4.055 5.384 39.257", "O 6.295 1.707 35.925", "O 0.965 3.634 44.163"], "doped": ["Si 6.963 1.318 30.869", "Si 3.506 5.364 30.829", "Si 4.069 2.356 30.961", "Si 0.650 6.231 31.034", "B 1.536 3.335 30.904", "Si 1.744 0.391 30.867", "Si -1.758 4.409 30.998", "C 4.678 4.018 30.308", "C 5.209 0.929 30.401", "C 1.751 4.863 30.311", "C -1.135 6.062 30.390", "C 2.329 2.083 30.268", "C -0.822 3.005 30.210", "C 4.075 7.047 30.227", "Si 4.680 4.014 28.410", "Si 5.237 0.974 28.450", "Si 1.754 4.980 28.422", "Si -1.139 6.035 28.449", "Si 2.343 2.025 28.400", "Si -0.591 3.019 28.376", "Si 4.082 7.040 28.368", "C 6.973 1.325 27.766", "C 3.499 5.345 27.769", "C 4.098 2.332 27.783", "C 0.600 6.351 27.807", "C 1.162 3.334 27.754", "C 1.771 0.326 27.783", "C -1.734 4.377 27.763", "Si 6.980 1.327 25.884", "Si 3.498 5.351 25.888", "Si 4.091 2.334 25.895", "Si 0.594 6.361 25.905", "Si 1.168 3.339 25.879", "Si 1.763 0.321 25.893", "Si -1.735 4.364 25.883", "C 2.333 6.697 25.263", "C 5.828 2.679 25.259", "C 2.919 3.672 25.262", "C 3.507 0.655 25.268", "C 0.011 4.690 25.259", "C 0.589 1.659 25.262", "C -2.901 5.700 25.257", "Si 2.333 6.701 23.371", "Si 5.825 2.676 23.369", "Si 2.918 3.678 23.370", "Si 3.501 0.657 23.373", "Si 0.009 4.690 23.369", "Si 0.590 1.663 23.370", "Si -2.900 5.698 23.368", "C 6.987 1.329 22.736", "C 3.497 5.359 22.736", "C 4.081 2.337 22.735", "C 0.590 6.367 22.733", "C 1.171 3.344 22.737", "C 1.756 0.324 22.735", "C -1.736 4.354 22.734", "Si 6.986 1.332 20.850", "Si 3.497 5.361 20.850", "Si 4.079 2.339 20.850", "Si 0.589 6.369 20.849", "Si 1.171 3.346 20.851", "Si 1.753 0.325 20.850", "Si -1.737 4.354 20.849", "C 4.660 4.018 20.222", "C 5.242 0.996 20.221", "C 1.752 5.025 20.222", "C -1.156 6.033 20.221", "C 2.334 2.004 20.222", "C -0.574 3.011 20.222", "C 4.079 7.040 20.223", "Si 4.659 4.020 18.330", "Si 5.241 0.998 18.330", "Si 1.751 5.028 18.330", "Si -1.157 6.035 18.330", "Si 2.333 2.006 18.330", "Si -0.575 3.013 18.331", "Si 4.078 7.042 18.331", "C 6.985 1.334 17.696", "C 3.496 5.364 17.696", "C 4.077 2.342 17.695", "C 0.588 6.371 17.695", "C 1.169 3.349 17.695", "C 1.751 0.327 17.695", "C -1.739 4.356 17.696", "Si 6.984 1.336 15.810", "Si 3.494 5.366 15.810", "Si 4.076 2.344 15.810", "Si 0.587 6.373 15.810", "Si 1.168 3.351 15.810", "Si 1.750 0.329 15.810", "Si -1.740 4.358 15.810", "C 2.331 6.709 15.182", "C 5.820 2.680 15.182", "C 2.913 3.687 15.182", "C 3.494 0.665 15.182", "C 0.005 4.694 15.182", "C 0.586 1.672 15.182", "C -2.903 5.702 15.182", "Si 2.330 6.711 13.291", "Si 5.819 2.682 13.291", "Si 2.911 3.689 13.291", "Si 3.493 0.667 13.291", "Si 0.003 4.696 13.291", "Si 0.585 1.674 13.291", "Si -2.905 5.704 13.291", "C 6.982 1.339 12.656", "C 3.493 5.368 12.656", "C 4.074 2.346 12.656", "C 0.585 6.375 12.656", "C 1.166 3.354 12.656", "C 1.748 0.331 12.656", "C -1.742 4.361 12.656", "Si 6.981 1.341 10.771", "Si 3.491 5.370 10.771", "Si 4.073 2.348 10.771", "Si 0.583 6.377 10.771", "Si 1.165 3.355 10.771", "Si 1.747 0.333 10.771", "Si -1.743 4.363 10.771", "C 4.654 4.027 10.142", "C 5.236 1.005 10.142", "C 1.746 5.035 10.142", "C -1.162 6.042 10.142", "C 2.328 2.013 10.142", "C -0.580 3.020 10.142", "C 4.073 7.049 10.142", "Si 4.653 4.029 8.253", "Si 5.234 1.007 8.253", "Si 1.745 5.037 8.253", "Si -1.163 6.044 8.253", "Si 2.326 2.015 8.253", "Si -0.582 3.022 8.253", "Si 0.000 0.000 8.253", "C 6.979 1.343 7.623", "C 3.489 5.372 7.623", "C 4.071 2.350 7.623", "C 0.582 6.380 7.623", "C 1.163 3.358 7.623", "C 1.745 0.336 7.623", "C -1.745 4.365 7.623", "H 6.979 1.343 6.523", "H 3.489 5.372 6.523", "H 4.071 2.350 6.523", "H 0.582 6.380 6.523", "H 1.163 3.358 6.523", "H 1.745 0.336 6.523", "H -1.745 4.365 6.523", "Si 2.585 0.742 38.647", "Si -1.945 4.754 34.223", "Si -1.177 3.223 40.625", "Si 5.146 0.744 40.107", "Si 1.075 5.121 44.798", "Si -3.073 6.795 43.088", "Si 3.078 0.295 35.662", "Si 4.075 5.127 45.480", "Si 0.892 3.178 38.443", "Si 5.266 2.321 45.052", "Si 4.105 0.319 43.065", "Si -0.134 2.646 43.521", "Si 6.097 0.118 36.002", "Si -0.445 2.568 35.641", "Si 2.618 5.690 38.614", "Si 2.261 5.501 33.498", "Si -2.927 5.689 40.304", "Si 0.549 1.759 32.991", "Si 3.631 3.045 34.085", "H 4.682 5.982 46.504", "H -0.033 5.369 45.731", "H 5.570 1.345 46.106", "O -1.751 6.472 39.528", "O 4.116 1.188 38.935", "O -1.753 4.542 32.624", "O 0.957 3.137 32.147", "O -1.469 6.827 43.212", "O 4.397 0.662 41.525", "O -0.224 3.760 39.442", "O 3.983 2.495 32.589", "O 2.658 6.482 34.695", "O 0.932 6.037 32.676", "O -2.343 4.305 40.883", "O 1.575 0.607 32.488", "O 0.265 2.710 37.052", "O 2.314 0.489 37.075", "O -1.512 2.813 44.337", "O 4.529 5.576 43.989", "O 0.369 1.121 43.631", "O 1.981 4.307 38.112", "O 3.502 5.493 32.452", "O -3.496 6.560 41.544", "O -0.328 3.039 41.974", "O 0.470 6.761 36.041", "O 4.531 3.593 45.716", "O -1.825 6.288 34.749", "O 2.299 3.994 34.128", "O -0.754 4.006 35.008", "O 4.825 3.995 34.634", "O 3.333 1.736 34.971", "O 1.048 6.227 43.601", "O 7.177 1.415 32.496", "O 2.467 5.239 45.605", "O 0.546 1.826 34.586", "O 6.342 1.813 40.168", "O 2.771 6.680 37.347", "O 4.284 1.660 43.942", "O 1.684 6.348 39.751", "O 1.583 1.903 39.152", "O 4.057 5.381 39.241", "O 6.341 1.708 35.841", "O 0.965 3.634 44.163"]}, "run_times": ["r²SCAN relaxation in our DFT code, 35 runs (209 atoms): 86 to 1,402 s each on 16 vCPUs (AMD EPYC).", "search of the dopant's sites with the learned potential PET-MAD (209 atoms): 483 s on 16 vCPUs (Intel Xeon).", "r²SCAN single point in our DFT code, 4 runs (209 atoms): 341 to 554 s each on 32 vCPUs (AMD EPYC).", "r²SCAN single point in our DFT code, 18 runs (209 atoms): 41 to 343 s each on 16 vCPUs (AMD EPYC).", "HSE06 single point in our DFT code, 4 runs (209 atoms): 158 to 190 s each on 32 vCPUs (AMD EPYC).", "HSE06 single point in our DFT code, 3 runs (209 atoms): 184 to 195 s each on 60 vCPUs (AMD EPYC).", "HSE06 single point in our DFT code (209 atoms): 134 s on 16 vCPUs (AMD EPYC).", "r²SCAN band edges of a bulk crystal in our DFT code, 2 runs (8 atoms): 5 to 8 s each on 16 vCPUs (AMD EPYC).", "HSE06 band edges of a bulk crystal in our DFT code (8 atoms): 15 s on 16 vCPUs (AMD EPYC)."]}